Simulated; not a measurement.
{"formula": "Na2Pa2Te5", "space_group": "Cmce", "property": "Bader charges", "method": {"name": "r²SCAN+rVV10, with Bader's analysis of the density", "program": "our DFT code", "known_error": "In our tests on over 100 crystals, our DFT code's and VASP's mean charges of an element differed by 0.01 e in the median, and by about 0.3 e at most, in perchlorates, where our DFT code's match a calculation with all the electrons."}, "notes": ["A Bader charge is not an oxidation state: in a salt it's usually smaller, and in an alloy it also counts how the atoms share the space.", "Our own script averages the atoms' charges, and gives any maximum of the density on a bond between two like atoms of a non-metal or metalloid to those atoms.", "The values leave out spin–orbit coupling.", "The remaining notes are on the crystal's structure and ground state.", "Few compounds of Pa have been made, so a missing competing phase is likelier than usual.", "A partly filled 5f shell has several states in r²SCAN, and a calculation can end in one that is up to 0.1 eV per atom above the lowest, with another gap and another ranking of the magnetic orders. In our tests, r²SCAN's volumes for metals with moments on uranium, plutonium or americium ran from 6% too small to 15% too large.", "The ground state's moments on protactinium are the spins alone, without the orbital moments that spin–orbit coupling brings. The real moments on protactinium, and their order, may be quite different, and in many such metals they vanish.", "r²SCAN+rVV10 can choose the wrong magnetic order, or give one to a crystal that really has none."], "caution": "The crystal's structure or ground state is in some doubt; see the notes after the results.", "structure": {"cell": {"a": 15.676, "b": 8.4, "c": 8.421}, "sites": [["Na", "8d", 0.2009, 0, 0], ["Pa", "8f", 0, 0.1453, 0.3439], ["Te", "4a", 0, 0, 0], ["Te", "16g", 0.1294, 0.1519, 0.6479]], "relaxed_in": "r²SCAN+rVV10", "starting_structure": "a calculated one from the Alexandria database"}, "values": {"mean_charges_e": {"Na": 0.86, "Pa": 1.79, "Te": -1.06}, "mean_basin_volumes_Å3": {"Na": 10.5, "Pa": 22.4, "Te": 42.3}}, "ground_state": {"method": "r²SCAN+rVV10", "program": "our DFT code", "energy_above_hull_meV_per_atom": 34, "magnetic_order": "ferromagnetic", "kind_of_order_is_decided_in_this_method": false}, "notes_on_the_results": {"notes": ["The remaining notes are on the crystal's structure and ground state.", "The magnetic order is undecided, since the lowest states are too close to rank with confidence.", "In r²SCAN+rVV10, a gap as narrow as this crystal's is often half the real one, or less."]}, "run_times": {"this_property": ["Our DFT code, r²SCAN+rVV10 single point with Bader charges (18 atoms, 180 k-points, spin-polarised): 4.1 min on 16 vCPUs (Intel Xeon)."]}}